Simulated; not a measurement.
{"fragment": "Ni(iPr-amd)2", "formula": "NiC16H34N4", "covered_by": "Si*, 4 in the cell, or 2.6 a nm²", "abbreviations": {"iPr-amd": "N,N'-diisopropylacetamidinate, C8H17N2"}, "face": "NiSi(111)", "about": "Part of a network of reactions for the thermal atomic layer deposition of NiSi on itself. The slab was cut from the crystal at rev-vdW-DF2's lattice (a = 5.156, b = 3.364, c = 5.600 Å), and is 8.2 Å thick, with its lowest 57% of atoms held and Ni and Si outermost. In rev-vdW-DF2 it had the lowest surface energy, by only 1 to 3%, of 39 endings of 9 low-index faces that aren't polar, each in its smallest cell, at chemical potentials midway between those of the film's equilibria with its two neighbouring solids. In rev-vdW-DF2's tests of this slab with Cl, CO and an adatom, a finer k-mesh than the energies' moved an energy of adsorption by up to 0.01 eV (0.8%), a wider cell (where the site was the same) by 0.009 eV (0.7%), and more held layers by 0.03 eV (2.3%), where the percentages are of those energies' mean size.", "method": "Plane-wave PAW DFT in our DFT code. rev-vdW-DF2 made the structures and vibrations, from starts that learned potentials proposed, and r²SCAN+rVV10, optB88-vdW and RPBE are single points on those structures. optB88-vdW is close kin to rev-vdW-DF2, so their agreement shows little. RPBE has no dispersion, so it binds large fragments too weakly, to the slab and to each other. A star marks what is adsorbed. Energies are electronic, with no zero-point energy unless they say so. PET-MAD ran with D3 dispersion. The slab is Ni56Si64, with its lowest 68 atoms held, in a cell of 1.54 nm² by 27.5 Å, with a dipole correction. Its k-mesh is 2×2 shifted for structures and 3×3 shifted for energies, which are extrapolated from a Gaussian smearing of 0.2 eV. Each energy had a search for lower electronic states. rev-vdW-DF2's also tested for a magnet, and the other methods have spin only where it found one. In a bond or a structure the slab's atoms are marked (s) and the layer's (l), and z is from the slab's highest atom under the layer alone. Atoms count as bonded within 1.22 times the sum of their covalent radii plus 0.1 Å, and hollows of different stacking aren't told apart. Wavenumbers are with the slab held still, so by the reduced mass the stretch of a bond to one of its atoms is too low, by up to about half where that atom is much the lighter. The layer is held still too, so the stretch of a heavy atom's bond to one of its light atoms can be several times too low. The layer serves as the surface. Its atoms stay near their places in the lowest arrangement found in which all touch the slab, and none of the slab's moves by over about 1.8 Å. Each energy is taken against that layer alone. Whatever the equation names is added to the whole layer. Whether such a layer would form, or last at a process's temperature, isn't tested here.", "the_layer_alone_in_rev-vdW-DF2": {"copies_by_their_bonds": {"Si to 2 Ni and 3 Si": 4}}, "known_errors": ["Against 9 binding energies of H, O and small molecules on Ru, Rh and Ir, derived from measurements, the mean absolute error was 0.33 eV (29% of the mean size) in rev-vdW-DF2, 0.49 (43%) in r²SCAN+rVV10, 0.33 (29%) in optB88-vdW and 0.29 (25%) in RPBE. In rev-vdW-DF2, all of them were too strong. RPBE's error is mostly that of NH₃ and two alkanes, which it binds too weakly or not at all. In rev-vdW-DF2, 7 differences between them of over 0.2 eV (0.61 on average) were 25% off, and 100% had the right sign. So rev-vdW-DF2 missed our pass mark (0.2 eV and 25%, with differences under 50% off and 85% right in sign). Trends between faces are barely tested. No measured case had a halogen, a precursor or a large ligand, or was on Mo or a compound.", "In all 26 whole reactions that were checked against tabulated enthalpies (of metal halides, carbonyls and RuO₄), all four methods put the way from the gaseous precursor to the film too far uphill, by a mean 1.6 to 1.9 eV a molecule (47% to 57% of the mean size). Their spread doesn't show this error, and how it's shared among the steps is unknown.", "That check is of clean faces. Among spectators only two values were checked, water's binding among O on Ru and CO's barrier to burning among O on Rh (with 0.44 of a layer, against the measured 0.5), and the mean absolute error was 0.18 eV (20% of the mean size) in rev-vdW-DF2, 0.33 (37%) in r²SCAN+rVV10, 0.18 (21%) in optB88-vdW and 0.27 (30%) in RPBE. These are too few for a pass.", "A lower arrangement may exist. A fragment that is no step's reactant has seldom had such a start.", "Of 161 random states and tops on covered faces, a search twice as long from another seed found one lower by over 0.1 eV for 29 (18%), by 1.12 eV at most, and only a higher one for 25. It found one for 1 of the 2 that had none.", "In 14 random cases with no spin in the narrower cells, VASP's r²SCAN+rVV10 gave the saddles' heights over their two ends within 0.008 eV of this program's on average (1.0% of their mean size), and 0.04 eV at worst."], "search": "The learned potential PET-MAD relaxed 112 starts, and then 96 changes to the lowest. The starts brought the free molecule down onto the layer, and as that could bond its centre to the surface, 24 more were docked. Another learned potential relaxed the lowest again, with more starts. DFT relaxed 4 of the proposed structures.", "reaction": "Ni(iPr-amd)2(g) → Ni(iPr-amd)2*", "its_energy_eV": {"covered": {"rev-vdW-DF2": -3.38, "r²SCAN+rVV10": -3.57, "optB88-vdW": -3.56, "RPBE": -0.26, "range": "3.31 eV, 123% of their mean size (0.19 eV without RPBE)", "signs": "agree"}, "clean": {"rev-vdW-DF2": -3.56, "r²SCAN+rVV10": -3.88, "optB88-vdW": -3.8, "RPBE": -0.1}}, "rise_from_the_clean_face_eV": {"rev-vdW-DF2": 0.18, "r²SCAN+rVV10": 0.31, "optB88-vdW": 0.24, "RPBE": -0.16, "range": "0.47 eV, 211% of their mean size (0.13 eV without RPBE)", "signs": "differ, but only by RPBE's"}, "in_rev-vdW-DF2": {"bonded": "Ni to 1 Ni and 4 Si; N to 1 Si (×2)", "bonded_on_the_clean_face": "Ni to 2 Ni and 3 Si; N to 1 Si (×2)", "bonds_to_the_slab_Å": {"Ni1–Si(s)": [2.31, 2.37, 2.37], "Ni1–Ni(s)": [2.59], "Ni1–Si(l)": [2.69], "N18–Si(l)": [1.85], "N34–Si(s)": [1.82]}, "own_bonds_Å": {"C2–C6": 1.51, "C6–N7": 1.27, "N7–C8": 1.47, "C8–C10": 1.53, "C8–C14": 1.53, "Ni1–N18": 2.17, "C6–N18": 1.46, "N18–C19": 1.51, "C19–C21": 1.52, "C19–C25": 1.53, "C29–C33": 1.51, "C33–N34": 1.37, "N34–C35": 1.49, "C35–C37": 1.53, "C35–C41": 1.53, "Ni1–N45": 2.01, "C33–N45": 1.31, "N45–C46": 1.49, "C46–C48": 1.53, "C46–C52": 1.53}, "bader_charge_e": -1.26, "bader_charges_e": {"Ni1": 0.16, "C2": -0.01, "C6": 0.96, "N7": -1.11, "C8": 0.34, "C10": 0.02, "C14": 0.02, "N18": -1.31, "C19": 0.3, "C21": 0.0, "C25": 0.02, "C29": 0.02, "C33": 1.0, "N34": -1.4, "C35": 0.32, "C37": 0.01, "C41": 0.02, "N45": -1.1, "C46": 0.33, "C48": 0.02, "C52": 0.01}, "work_function_eV": {"the_layer_alone": 4.86, "with_it": 3.52}, "structure_Å": "Ni1 0.00 0.00 1.47; C2 -3.03 -2.73 3.11; H3 -4.09 -2.49 2.89; H4 -2.74 -3.58 2.48; H5 -2.98 -3.06 4.16; C6 -2.16 -1.53 2.87; N7 -2.47 -0.31 3.06; C8 -3.81 0.07 3.53; H9 -4.57 -0.46 2.91; C10 -3.99 1.58 3.34; H11 -5.00 1.89 3.62; H12 -3.81 1.86 2.30; H13 -3.27 2.13 3.97; C14 -4.04 -0.30 5.00; H15 -3.29 0.19 5.64; H16 -5.03 0.05 5.32; H17 -3.99 -1.38 5.18; N18 -0.81 -1.80 2.38; C19 -0.08 -2.68 3.38; H20 -0.65 -3.63 3.44; C21 1.33 -3.01 2.94; H22 1.79 -3.68 3.68; H23 1.37 -3.53 1.97; H24 1.93 -2.10 2.87; C25 -0.06 -2.01 4.75; H26 -1.06 -1.80 5.14; H27 0.49 -1.06 4.70; H28 0.45 -2.68 5.47; C29 2.62 1.92 4.34; H30 3.37 1.38 4.92; H31 1.90 2.35 5.04; H32 3.14 2.75 3.82; C33 1.96 1.04 3.31; N34 2.77 0.18 2.60; C35 4.13 -0.23 3.01; H36 4.42 -0.94 2.22; C37 5.19 0.89 2.96; H38 4.97 1.62 2.17; H39 6.17 0.43 2.72; H40 5.29 1.43 3.91; C41 4.19 -1.03 4.31; H42 3.98 -0.43 5.21; H43 3.50 -1.88 4.30; H44 5.21 -1.43 4.42; N45 0.70 1.11 2.99; C46 -0.24 2.10 3.58; H47 -1.15 1.96 2.99; C48 -0.63 1.75 5.02; H49 -1.05 0.74 5.06; H50 -1.41 2.46 5.36; H51 0.20 1.81 5.74; C52 0.18 3.56 3.41; H53 0.60 3.73 2.40; H54 -0.72 4.20 3.49; H55 0.91 3.92 4.15; Si(s) -0.05 -0.68 -0.80; Ni(s) 1.09 1.32 -0.48; Si(s) 2.23 -0.19 0.90; Si(s) -1.19 1.51 0.08; Si(l) -0.88 -2.40 0.63"}, "notes": ["Ni(iPr-amd)2* is bound differently on the clean face (Ni to 2 Ni and 3 Si; N to 1 Si (×2)), so the two faces' values are of unlike states."], "doubts": ["Some of these results are doubtful; see the notes after them."], "notes_on_the_results": {"doubts": ["Ni(iPr-amd)2* moves an atom of the slab or the layer by 1.4 Å, so it doesn't simply lie on the face as that was cut."]}, "run_times": ["a search for a fragment's layers with the learned potential PET-MAD (148 atoms): 4,664 s on 16 vCPUs (AMD EPYC).", "anneals by molecular dynamics, and relaxations with a learned potential, and not DFT (124 atoms): 151 s on one shared H100.", "relaxations with a learned potential, and not DFT, 2 runs (124 to 179 atoms): 2 to 80 s each on one shared H100.", "rev-vdW-DF2 relaxation of a slab in our DFT code, 7 runs (124 to 179 atoms): 128 to 4,457 s each on 16 vCPUs (AMD EPYC, Intel Xeon).", "rev-vdW-DF2 single point on a slab in our DFT code, with a search for lower electronic states, 4 runs (124 to 179 atoms): 51 to 2,146 s each on 16 vCPUs (AMD EPYC, Intel Xeon).", "a search for a fragment's poses with the learned potential PET-MAD (179 atoms): 3,578 s on 16 vCPUs (Intel Xeon).", "r²SCAN+rVV10 single point on a slab in our DFT code, with a search for lower electronic states, 2 runs (124 to 179 atoms): 375 to 542 s each on 16 vCPUs (AMD EPYC, Intel Xeon).", "optB88-vdW single point on a slab in our DFT code, with a search for lower electronic states, 2 runs (124 to 179 atoms): 151 to 196 s each on 16 vCPUs (AMD EPYC).", "RPBE single point on a slab in our DFT code, with a search for lower electronic states, 2 runs (124 to 179 atoms): 109 to 128 s each on 16 vCPUs (AMD EPYC).", "rev-vdW-DF2 force constants of an adsorbate by finite differences in our DFT code, 10 runs (179 atoms): 761 to 3,729 s each on 16 vCPUs (AMD EPYC, Intel Xeon)."]}